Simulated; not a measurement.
{"formula": "Sb4Te3", "space_group": "R-3m", "property": "shifts of the vibrations at Γ with pressure", "method": {"name": "harmonic modes at Γ, from force constants by displacements in r²SCAN+rVV10, in cells with 2% less and more volume, with the shape and atoms relaxed", "program": "The DFT code, with our own scripts for the modes and their slopes", "known_error": "In our only test on a metal, Sb, the slope was nearly twice the measured one, while in 14 insulators without moments, half of 62 measured slopes, all under 10 cm⁻¹ per GPa, were met within 0.4."}, "notes": ["A Grüneisen parameter is −d ln ν/d ln V, and a slope is that times the frequency over the bulk modulus, both at zero pressure and 0 K.", "Under 50 cm⁻¹ neither a Grüneisen parameter nor a slope counts as a value, since a small error in the forces can change them much.", "In our tests, two codes' Grüneisen parameters differed by up to 0.15 for lines above 170 cm⁻¹, and mostly by up to 0.4 for those from 90 to 150, and none under 90 was compared. For a line near 90 cm⁻¹ that pressure softens fast, they were −5.9 and −4.4.", "The k-points can move a metal's low modes far: in our tests a denser mesh raised one by half in one metal, and made a large imaginary one real in another.", "The values leave out spin–orbit coupling."], "caution": "Some of these results are doubtful; see the notes after them.", "structure": {"cell": {"a": 4.302, "c": 84.315}, "sites": [["Sb", "6c", 0, 0, 0.0319], ["Sb", "6c", 0, 0, 0.2507], ["Sb", "6c", 0, 0, 0.3195], ["Sb", "6c", 0, 0, 0.4626], ["Te", "6c", 0, 0, 0.1058], ["Te", "6c", 0, 0, 0.1841], ["Te", "6c", 0, 0, 0.3958]], "relaxed_in": "r²SCAN+rVV10", "starting_structure": "a measured one from the Crystallography Open Database"}, "values": {"highest_mode_slope_cm-1_per_GPa": 0.3, "highest_mode_gruneisen_parameter": 0.05, "least_gruneisen_parameter_of_modes_from_50_cm-1": -0.01, "modes": [{"frequency_cm-1": 15, "symmetry": "Eg", "allowed_in": "Raman", "gruneisen_parameter": null, "slope_cm-1_per_GPa": null, "kinetic_energy_and_motion": "Sb 52%, Te 48%"}, {"frequency_cm-1": 22, "symmetry": "A1g", "allowed_in": "Raman", "gruneisen_parameter": null, "slope_cm-1_per_GPa": null, "kinetic_energy_and_motion": "Te 59%, Sb 41%"}, {"frequency_cm-1": 22, "symmetry": "Eu", "allowed_in": "infrared", "gruneisen_parameter": null, "slope_cm-1_per_GPa": null, "kinetic_energy_and_motion": "Sb 90%"}, {"frequency_cm-1": 26, "symmetry": "A2u", "allowed_in": "infrared", "gruneisen_parameter": null, "slope_cm-1_per_GPa": null, "kinetic_energy_and_motion": "Sb 82%, Te 18%"}, {"frequency_cm-1": 43, "symmetry": "Eg", "allowed_in": "Raman", "gruneisen_parameter": null, "slope_cm-1_per_GPa": null, "kinetic_energy_and_motion": "Sb 86%"}, {"frequency_cm-1": 45, "symmetry": "Eu", "allowed_in": "infrared", "gruneisen_parameter": null, "slope_cm-1_per_GPa": null, "kinetic_energy_and_motion": "Sb 56%, Te 44%"}, {"frequency_cm-1": 48, "symmetry": "Eg", "allowed_in": "Raman", "gruneisen_parameter": null, "slope_cm-1_per_GPa": null, "kinetic_energy_and_motion": "Sb 72%, Te 28%"}, {"frequency_cm-1": 54, "symmetry": "A1g", "allowed_in": "Raman", "gruneisen_parameter": 5.0, "slope_cm-1_per_GPa": 8.5, "kinetic_energy_and_motion": "Sb 94%; stretches Sb–Sb"}, {"frequency_cm-1": 64, "symmetry": "A2u", "allowed_in": "infrared", "gruneisen_parameter": 1.2, "slope_cm-1_per_GPa": 2.5, "kinetic_energy_and_motion": "Te 63%, Sb 37%"}, {"frequency_cm-1": 68, "symmetry": "A1g", "allowed_in": "Raman", "gruneisen_parameter": 2.0, "slope_cm-1_per_GPa": 4.3, "kinetic_energy_and_motion": "Te 60%, Sb 40%"}, {"frequency_cm-1": 74, "symmetry": "Eu", "allowed_in": "infrared", "gruneisen_parameter": 2.1, "slope_cm-1_per_GPa": 4.9, "kinetic_energy_and_motion": "Sb 53%, Te 47%; stretches Sb–Te"}, {"frequency_cm-1": 87, "symmetry": "Eg", "allowed_in": "Raman", "gruneisen_parameter": 3.4, "slope_cm-1_per_GPa": 9.5, "kinetic_energy_and_motion": "Te 55%, Sb 45%; stretches Sb–Te"}, {"frequency_cm-1": 101, "symmetry": "Eu", "allowed_in": "infrared", "gruneisen_parameter": 0.4, "slope_cm-1_per_GPa": 1.3, "kinetic_energy_and_motion": "Te 98%"}, {"frequency_cm-1": 102, "symmetry": "Eg", "allowed_in": "Raman", "gruneisen_parameter": 0.4, "slope_cm-1_per_GPa": 1.4, "kinetic_energy_and_motion": "Te 91%"}, {"frequency_cm-1": 106, "symmetry": "Eg", "allowed_in": "Raman", "gruneisen_parameter": 0.1, "slope_cm-1_per_GPa": 0.5, "kinetic_energy_and_motion": "Te 63%, Sb 37%; stretches Sb–Te"}, {"frequency_cm-1": 107, "symmetry": "Eu", "allowed_in": "infrared", "gruneisen_parameter": 0.6, "slope_cm-1_per_GPa": 2.0, "kinetic_energy_and_motion": "Te 57%, Sb 43%; stretches Sb–Te"}, {"frequency_cm-1": 112, "symmetry": "A2u", "allowed_in": "infrared", "gruneisen_parameter": 0.5, "slope_cm-1_per_GPa": 1.8, "kinetic_energy_and_motion": "Te 98%; stretches Sb–Te"}, {"frequency_cm-1": 116, "symmetry": "A1g", "allowed_in": "Raman", "gruneisen_parameter": 0.6, "slope_cm-1_per_GPa": 2.3, "kinetic_energy_and_motion": "Te 100%; stretches Sb–Te"}, {"frequency_cm-1": 142, "symmetry": "Eg", "allowed_in": "Raman", "gruneisen_parameter": 0.0, "slope_cm-1_per_GPa": -0.1, "kinetic_energy_and_motion": "Sb 99%; stretches Sb–Sb"}, {"frequency_cm-1": 152, "symmetry": "A2u", "allowed_in": "infrared", "gruneisen_parameter": 0.1, "slope_cm-1_per_GPa": 0.5, "kinetic_energy_and_motion": "Sb 60%, Te 40%; stretches Sb–Te"}, {"frequency_cm-1": 153, "symmetry": "Eu", "allowed_in": "infrared", "gruneisen_parameter": 0.2, "slope_cm-1_per_GPa": 1.1, "kinetic_energy_and_motion": "Sb 100%; stretches Sb–Sb"}, {"frequency_cm-1": 161, "symmetry": "A1g", "allowed_in": "Raman", "gruneisen_parameter": 0.4, "slope_cm-1_per_GPa": 2.0, "kinetic_energy_and_motion": "Sb 64%, Te 36%; stretches Sb–Te"}, {"frequency_cm-1": 167, "symmetry": "A1g", "allowed_in": "Raman", "gruneisen_parameter": 0.2, "slope_cm-1_per_GPa": 1.0, "kinetic_energy_and_motion": "Sb 68%, Te 32%; stretches Sb–Te"}, {"frequency_cm-1": 168, "symmetry": "A2u", "allowed_in": "infrared", "gruneisen_parameter": 0.2, "slope_cm-1_per_GPa": 1.3, "kinetic_energy_and_motion": "Sb 65%, Te 35%; stretches Sb–Te"}, {"frequency_cm-1": 173, "symmetry": "A1g", "allowed_in": "Raman", "gruneisen_parameter": -0.01, "slope_cm-1_per_GPa": 0.0, "kinetic_energy_and_motion": "Sb 93%; stretches Sb–Sb"}, {"frequency_cm-1": 177, "symmetry": "A2u", "allowed_in": "infrared", "gruneisen_parameter": 0.05, "slope_cm-1_per_GPa": 0.3, "kinetic_energy_and_motion": "Sb 99%; stretches Sb–Sb"}], "bulk_modulus_GPa": 31, "percent_change_of_axes_for_1_percent_of_volume": {"a": 0.14, "c": 0.71}}, "ground_state": {"method": "r²SCAN+rVV10", "program": "dft", "energy_above_hull_meV_per_atom": 2, "magnetic_order": "none"}, "notes_on_the_results": {"notes": ["If it's really a metal, free electrons largely hide the infrared lines.", "The lowest frequency is too near zero to tell whether the crystal would distort, since for such a vibration a real one under 20 cm⁻¹ can't be told from an imaginary one.", "A separate calculation of its harmonic spectrum, by frozen waves, found no imaginary mode at its own wavevectors.", "The remaining notes are on the crystal's structure and ground state.", "The ground state's bands, in r²SCAN+rVV10, touch or overlap only slightly, and that functional can close a real gap."]}, "run_times": {"this_property": ["r²SCAN+rVV10 relaxation in a fixed cell, 7 runs (14 atoms, 100 k-points): from 8 s (1 step) to 24 s (6 steps) on 16 vCPUs (AMD EPYC), summing to 1.8 min.", "r²SCAN+rVV10 finite-difference Γ-point phonons with their ground state, 3 runs (14 atoms, 256 k-points): 18 to 20 min each on 16 vCPUs (AMD EPYC), summing to 58 min.", "Together these used 16 vCPU-hours."]}}